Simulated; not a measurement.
{"formula": "Cu2HgGeTe3S", "space_group": "Cm", "property": "effective masses", "method": {"name": "HSE06 with spin–orbit coupling and without phonons, as the bare bands' conductivity masses, averaged over each edge's carriers at 300 K", "program": "dft"}, "notes": ["Coordinates of k are in the reciprocal axes of the conventional cell.", "The remaining notes are on the crystal's structure and ground state.", "r²SCAN+rVV10 puts Cu's and Ag's filled d levels too high, so such a compound's gap is typically 0.6 to 1.1 eV too narrow, and can close."], "caution": "Some of these results are doubtful; see the notes after them.", "values": {"electron_mass_mₑ": 0.19, "electron_mass_in_the_lightest_direction_mₑ": 0.15, "electron_mass_in_the_heaviest_direction_mₑ": 0.22, "electron_density_of_states_mass_mₑ": 0.17, "effective_density_of_conduction_states_at_300_K_per_cm3": 1.7e+18, "hole_mass_mₑ": 0.32, "hole_mass_in_the_lightest_direction_mₑ": 0.16, "hole_mass_in_the_heaviest_direction_mₑ": 0.91, "hole_density_of_states_mass_mₑ": 0.33, "effective_density_of_valence_states_at_300_K_per_cm3": 4.9e+18}, "structure": {"cell": {"a": 8.453, "b": 8.495, "c": 7.092, "beta": 125.67}, "sites": [["Cu", "4b", 0, 0.2237, 0], ["Hg", "2a", 0.4859, 0, 0.4676], ["Ge", "2a", 0.0084, 0, 0.462], ["Te", "2a", 0.6251, 0, 0.1884], ["Te", "4b", 0.1319, 0.2347, 0.7537], ["S", "2a", 0.0987, 0, 0.2137]], "relaxed_in": "r²SCAN+rVV10", "starting_structure": "a calculated one from the Open Quantum Materials Database"}, "ground_state": {"method": "r²SCAN+rVV10", "program": "dft", "energy_above_hull_meV_per_atom": 36, "magnetic_order": "none"}, "notes_on_the_results": {"notes": ["Electrons at 300 K, from the DFT code's levels in HSE06, with spin–orbit coupling. The sums are on a k-mesh of 80,640 points, calculated only where there are carriers. HSE06's levels were found at 417 distinct points, and give a gap of 0.25 eV. The electrons lie in one valley at the zone-boundary point k = (1, 0, −0.5). Another minimum is 0.14 eV further from the gap, in one valley at Γ.", "Over all their valleys, the conductivity mass is 0.15 mₑ at 15° from a and 0.22 across that direction, with a harmonic mean of 0.19. The density-of-states mass is 0.17 mₑ, and so the complexity factor is 0.8, which is that mass over the conductivity mass's harmonic mean in all three directions, both unrounded, to the power 3/2. Among the calculated states within 0.1 eV of the edge and the valleys within 0.2 eV, the next band lies at least 1.80 eV higher at the same wavevector.", "HSE06 can misplace one valley against another by 0.1 eV. The assured values, the least that such an error leaves, are 0.17 mₑ for the density-of-states mass and 0.8 for the complexity factor, with no valley beyond 0.2 eV moved towards the edge. Within such an error, in any valley, the conductivity mass is about 0.18 to 0.19 mₑ as the harmonic mean, 0.15 in the lightest direction and 0.20 to 0.22 in the heaviest.", "By our limits, HSE06 was made self-consistent on a thinned k-mesh here. In our tests such a mesh left light masses up to 7% off where the direct gap was under 0.8 eV.", "The first two levels, usually one band's two spins, part away from the valley's centre, which puts the edge itself off that centre and 0.01 eV nearer the gap. The distance to the next band is taken from their mean.", "The least direct gap is only 0.38 eV. Light masses often go nearly as that gap, and then share HSE06's error in it. Their mean at 300 K can be well above the mass at the edge itself.", "Holes at 300 K, from the DFT code's levels in HSE06, with spin–orbit coupling. The sums are on a k-mesh of 42,240 points, calculated only where there are carriers. HSE06's levels were found at 573 distinct points, and give a gap of 0.26 eV. The holes lie in one valley at Γ.", "Over all their valleys, the conductivity mass is 0.16 mₑ at 6° from the normal to the bc plane, 0.55 along b and 0.91 at 6° from c, with a harmonic mean of 0.32. The density-of-states mass is 0.33 mₑ, and so the complexity factor is 1.1, which is that mass over the conductivity mass's harmonic mean in all three directions, both unrounded, to the power 3/2. Among the calculated states within 0.1 eV of the edge, the next band lies at least 0.07 eV lower at the same wavevector. At the centre of the edge's valley, the two are 0.19 eV apart.", "The least direct gap is only 0.39 eV. Light masses often go nearly as that gap, and then share HSE06's error in it. Their mean at 300 K can be well above the mass at the edge itself.", "These values aren't quite converged: between two k-meshes the masses differ by up to 9%, and the complexity factors by up to 3%."], "on_the_method": {"known_error": "We have no test on so narrow a gap, and in our tests on 15 crystals without moments and with gaps over 1 eV, HSE06's electron masses were typically 10% from the measured ones, while holes' are less sure."}}, "run_times": {"this_property": ["HSE06 single point with band energies, 2 runs (8 atoms, 75 k-points): 30 s (bands at 3 k-points) and 64 s (bands at 5 k-points) on 16 vCPUs.", "HSE06 single point (8 atoms, 75 k-points): 80 s on 16 vCPUs (Intel Xeon).", "r²SCAN single point with band energies, 2 runs (8 atoms, 32 k-points, bands at 88 k-points): 30 to 34 s each on 4 vCPUs (AMD EPYC).", "HSE06+SOC single point with band energies, 106 runs (8 atoms, 32 k-points): from 3.5 min (bands at 2 k-points) to 17 min (bands at 11 k-points) on 16 vCPUs, summing to 12 h.", "Together these used 185 vCPU-hours."]}}